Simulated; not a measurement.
{"formula": "CaCu5In", "space_group": "R-3m", "property": "orbital make-up of the electronic states", "method": {"name": "r²SCAN, with Löwdin's projections of the states", "program": "our DFT code", "known_error": "In our tests on 61 crystals, our DFT code and VASP agreed within 0.05 eV on a centre and 1 point on a share nine times in ten, but another choice of orbitals often changes a share by 10 to 60% of itself, and typically moves a centre by 0.1 eV, or by 0.3 for an early metal's d and 0.7 for a metal's p."}, "notes": ["Our DFT code projects the states on free atoms' orbitals, made orthogonal by Löwdin's method, and our own script averages over energy, so counts and shares are approximate.", "A shell's centre is the mean energy of the middle 80% of its filled states, over all its element's atoms, and its marks are the means around their 10% and 90% points. Its count includes its share of the bonds, so a formally empty shell has one too.", "Energies are from the Fermi level, and states are counted down to −12 eV, or −17 for In 5s and In 5p. A shell may have gaps between its marks, so its centre is a mean and needn't be a level. Weight in a distant band can pull a mark far out, and the centre too.", "Densities of states are of both spins, and are converged to about 5%, except beside narrow peaks and in dips. Those at the Fermi level are averaged over about 0.1 eV, so beside a steep edge they take in its tail.", "The rest of the states lies in shells that aren't named, such as most elements' outer s, or in no orbital, as between the atoms. Most metals' empty p shells aren't projected on, so their neighbours' counts and shares take in part of that weight.", "The empty d shell of Ca is projected on for the shares, and not for the counts.", "The d shell of Ca is wide enough to take in part of the neighbours' states, so its weight at the Fermi level can be too high.", "These states are calculated without spin–orbit coupling, which would split In 5p."], "structure": {"cell": {"a": 4.995, "c": 30.068}, "sites": [["Ca", "3a", 0, 0, 0], ["Ca", "3b", 0, 0, 0.5], ["Cu", "6c", 0, 0, 0.1662], ["Cu", "6c", 0, 0, 0.3019], ["Cu", "18h", 0.166, 0.834, 0.901], ["In", "6c", 0, 0, 0.3893]], "relaxed_in": "r²SCAN", "starting_structure": "a calculated one, made by putting other elements into a structure from the Materials Project or the Crystallography Open Database and relaxing it with the learned potential PET-OMat"}, "values": {"filled_shells": {"Cu 3d": {"electrons_per_atom": 9.8, "centre_eV": -3.1, "lower_mark_eV": -4.3, "upper_mark_eV": -2.1}, "In 5s": {"electrons_per_atom": 1.5, "centre_eV": -5.9, "lower_mark_eV": -8.2, "upper_mark_eV": -1.5}, "In 5p": {"electrons_per_atom": 2.9, "centre_eV": -2.88, "lower_mark_eV": -5.8, "upper_mark_eV": -0.4}}, "states_at_the_fermi_level_per_eV_per_atom": 0.38, "mean_states_per_eV_per_atom_in_ranges_from_the_fermi_level": {"−1.5 to 0 eV": 0.38, "−0.3 to 0 eV": 0.32, "0 to 0.3 eV": 0.38, "0 to 1.5 eV": 0.35}, "shares_at_the_fermi_level_percent": {"In 5p": 29, "Cu 3d": 21, "Ca 3d": 13, "In 5s": 2, "the rest": 35}, "states_at_the_fermi_level_per_eV_per_atom_of_its_element": {"Ca 3d": 0.35, "Cu 3d": 0.11, "In 5s": 0.06, "In 5p": 0.75}}, "ground_state": {"method": "r²SCAN", "program": "our DFT code", "energy_above_hull_meV_per_atom": 15, "magnetic_order": "none"}, "notes_on_the_results": {"notes": ["Within 1.5 eV of the Fermi level the density of states, per eV and atom and averaged over about 0.1 eV, is highest (0.51) at +0.85 eV. Within 1.5 eV of the Fermi level it is lowest (0.16) at the upper end of that range."]}, "run_times": {"this_property": ["Our DFT code, r²SCAN single point with density of states, 2 runs (14 atoms, 8×8×8 k-mesh, 15×15×15 k-mesh for the density of states): 66 to 68 s each on 16 vCPUs (AMD EPYC).", "Of these, the runs added for the analysis of the shells (methods run: r²SCAN) used 18 vCPU-minutes.", "Of these, the runs added for the analysis of the Fermi level (methods run: r²SCAN) used 18 vCPU-minutes.", "A calculation may also rest on runs that weren't added for it."]}}